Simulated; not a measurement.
{"formula": "Sr2MgWN4", "space_group": "Pmmn", "property": "spin–orbit splittings at the band edges", "method": {"name": "r²SCAN with spin–orbit coupling", "program": "dft", "known_error": "In our tests on 11 semiconductors with no atom heavier than tellurium, r²SCAN's split-off energies were typically 5% under the measured ones (in Carrier and Wei, arXiv:cond-mat/0403409), while its gaps are usually too narrow, and its spin splittings have had only one test against measurement (Sakano et al., arXiv:1205.3005)."}, "notes": ["The bands, and so the gap, were made self-consistent with spin–orbit coupling, with no atom moved.", "The crystal has an inversion, which with time reversal keeps every level twofold, so no band's spins are split.", "Coordinates of k are in the reciprocal axes of the conventional cell.", "The remaining notes are on the crystal's structure and ground state.", "The gap in r²SCAN is typically 20 to 30% too narrow, by our tests."], "structure": {"origin_choice": 2, "cell": {"a": 5.935, "b": 7.112, "c": 6.16}, "sites": [["Sr", "4e", 0.25, 0.0019, 0.238], ["Mg", "2a", 0.25, 0.25, 0.7872], ["W", "2b", 0.25, 0.75, 0.7982], ["N", "4e", 0.25, 0.5219, 0.6443], ["N", "4f", 0.5047, 0.25, 0.0143]], "relaxed_in": "r²SCAN", "starting_structure": "a calculated one from the Alexandria database"}, "values": {"r²SCAN_gap_without_the_coupling_eV": 2.08, "r²SCAN_gap_with_the_coupling_eV": 2.08, "valence_top_at": "zone-boundary point k = (0, 0, 0.5)", "conduction_bottom_at": "near k = (0, 0, 0.12)", "valence_spin_splitting_meV": 0, "valence_spin_splitting_coefficient_α_eV_Å": 0, "conduction_spin_splitting_meV": 0, "conduction_spin_splitting_coefficient_α_eV_Å": 0}, "ground_state": {"method": "r²SCAN", "program": "dft", "energy_above_hull_meV_per_atom": 40, "magnetic_order": "none"}, "notes_on_the_results": {"notes": ["Without the coupling, the valence edge at the zone-boundary point k = (0, 0, 0.5) has three levels within 231 meV. With it, the second pair of levels there lies 162 meV lower than the first, and the third 231 meV lower. The closest fit to one threefold level has a split-off energy of under 1 meV. That doesn't count as a value, since unrelated levels can fit so small an energy by chance.", "Without the coupling, the conduction edge isn't a threefold level that lies clear of the other bands, so it gets no split-off energy.", "The remaining notes are on the crystal's structure and ground state.", "The crystal's relaxation began in space group Pmn2_1 with 16 atoms in the primitive cell, and ended within 0.03 Å of the higher symmetry of space group Pmmn."]}, "run_times": {"this_property": ["r²SCAN+SOC single point with band energies (16 atoms, 36 k-points, with a search for the band edges over many further k-points): 27 s on 16 vCPUs (AMD EPYC)."]}}